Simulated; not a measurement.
{"formula": "LiTl2TaS4", "space_group": "C2", "property": "refractive index and optical absorption", "method": {"name": "r²SCAN+rVV10 by independent particles, moved to HSE06's gap, without excitons, local fields, phonons or spin–orbit coupling", "program": "dft", "known_error": "In our tests on 54 crystals with direct gaps over 1.2 eV, it missed the refractive index measured below the gap by 3% on average, while Abbe numbers were about a quarter too high, and absorption near the edge was often only half the measured."}, "notes": ["If p, d or f levels of Tl form a band edge, spin–orbit coupling mixes them, which can brighten a weak or forbidden transition, though not one that parity forbids, and can shrink the spread between polarisations.", "The onsets share the error of HSE06's gap. In our tests on 56 compounds of Tl, Pb or Bi, HSE06 without spin–orbit coupling missed the measured gap by 0.5 eV on average, and was usually too wide.", "Coordinates of k are in the reciprocal axes of the conventional cell.", "The remaining notes are on the crystal's structure and ground state.", "The gap in r²SCAN+rVV10 is typically 20 to 30% too narrow, by our tests.", "With spin–orbit coupling a gap in r²SCAN+rVV10 is usually too narrow, so it needn't be nearer the real one than the gap without."], "caution": "Some of these results are doubtful; see the notes after them.", "structure": {"cell": {"a": 9.855, "b": 8.068, "c": 6.943, "beta": 131.02}, "sites": [["Li", "2a", 0, 0, 0], ["Tl", "2a", 0, 0.4228, 0], ["Tl", "2b", 0, 0.2579, 0.5], ["Ta", "2b", 0, 0.7725, 0.5], ["S", "4c", 0.1555, 0.9433, 0.4449], ["S", "4c", 0.2029, 0.6252, 0.8671]], "relaxed_in": "r²SCAN+rVV10", "starting_structure": "a calculated one from the Alexandria database"}, "values": {"refractive_index_at_long_wavelengths": 2.53, "electronic_permittivity": 6.38, "refractive_index_at_589_nm": 2.75, "refractive_index_at_589_nm_by_polarisation": {"along b": 2.72, "at 12° from c": 2.75, "at 53° from a": 2.77}, "birefringence_at_long_wavelengths": 0.044, "birefringence_at_589_nm": 0.053, "abbe_number": null, "onset_of_direct_absorption_at_1_per_μm_eV": 2.82, "onset_above_band_gap_eV": 0.29, "onset_of_direct_absorption_at_10_per_μm_eV": 3.24, "direct_absorption_at_589_nm_per_μm": 0, "efficiency_of_an_ideal_solar_cell_0.5_μm_thick_by_direct_absorption_percent": 6.0}, "ground_state": {"method": "r²SCAN+rVV10", "program": "dft", "energy_above_hull_meV_per_atom": 52, "magnetic_order": "none"}, "notes_on_the_results": {"notes": ["Every transition is moved up by 0.43 eV, which makes the least direct gap 2.76 eV, as in HSE06. The band gap in HSE06 is 2.53 eV, and without phonons nothing is absorbed between the two.", "The transition across r²SCAN+rVV10's least direct gap, at a point near k = (1, 0, −0.33), is weak: its Kane energy 2|p|²/m is 0.46 eV, as a mean over polarisations. The first transition at that point whose mean Kane energy is 1 eV or more lies 1.57 eV higher.", "Some polarisation reaches 1 per μm at 2.77 eV, and at 2.97 eV all of them do, a spread of 0.20 eV. The first polarisation lies at 5° from c and the last nearly perpendicular to the bc plane, 87° apart.", "Up to 10 eV, the mean ε₂, smoothed by 0.1 eV, has peaks of 9.0 at 4.3 eV and 8.8 at 6.4 eV.", "The mean index rises by 0.2188 from 656 to 486 nm, for an Abbe number of 8.0, which doesn't count, since with phonons the crystal would absorb some of that light across its indirect gap.", "Sunlight (AM1.5G) offers 5.9 mA/cm² above the band gap of 2.53 eV, of which a film 500 nm thick on a mirror, with no reflection at its front, absorbs 3.0 by direct transitions. With only the radiative loss of a perfect absorber with that gap, a film's efficiency would be 6.0%.", "Spin–orbit coupling, which is left out, narrows the least direct gap by 0.17 eV, and may move the onsets by as much."]}, "run_times": {"this_property": ["HSE06 single point with band energies (8 atoms, 45 k-points, bands at 9 k-points): 15 s on 16 vCPUs (Intel Xeon).", "r²SCAN+rVV10 single point with independent-particle optics (8 atoms, 100 k-points, 77 bands, k·p interpolation between the k-points): 60 s on 4 vCPUs (Intel Xeon).", "r²SCAN+rVV10 single point with independent-particle optics (8 atoms, 100 k-points, 1 k-point for the optics, 20 empty bands): 40 s on 4 vCPUs (Intel Xeon).", "Together these used 11 vCPU-minutes."]}}